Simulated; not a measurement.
{"formula": "Ir3Si", "space_group": "I4/mcm", "property": "dilute substitutional solute", "of": {"solute": "V"}, "method": {"name": "r²SCAN supercell, relaxed in a fixed cell and corrected for its strain", "program": "dft", "known_error": "In pure non-magnetic metals, plain r²SCAN missed 22 measured heats of solution by 0.13 eV on average and up to 0.5, 32 changes of volume by 0.6 Å³ and up to 3.8, with transition metals' the worst, and 18 bindings with a vacancy by 0.07 eV and up to 0.2, and all three heats at saturation were 0.3 to 0.7 eV too high; no compound was checked."}, "notes": ["One atom of V took the place of one of Si or Ir in a supercell of 64 atoms that repeats every 10.5 Å, and the atoms were relaxed in the fixed cell. Each of three unlike sites was calculated.", "An element's sites are numbered in the order in which the structure lists them.", "The values leave out spin–orbit coupling."], "values": {"replaces": "Si", "heat_of_solution_from_its_element_eV": -1.78, "chemical_potential_of_the_replaced_atom_for_that_heat_from_its_element_eV": -1.7, "heat_of_solution_at_saturation_eV": 0.44, "change_of_volume_Å3_per_solute_atom": 1.4}, "structure": {"cell": {"a": 5.244, "c": 7.978}, "sites": [["Ir", "4a", 0, 0, 0.25], ["Ir", "8h", 0.184, 0.684, 0], ["Si", "4b", 0, 0.5, 0.25]], "relaxed_in": "r²SCAN", "starting_structure": "a calculated one from the Materials Project"}, "ground_state": {"method": "r²SCAN", "program": "dft", "energy_above_hull_meV_per_atom": 29, "magnetic_order": "none"}, "notes_on_the_results": {"notes": ["Its heat of solution on Si is −1.78 eV, counted from bcc V (space group Im-3m), so dissolving it gives off heat. By these energies the host lies above a mixture of other phases, and so can't grow in equilibrium. The conditions that those would set stand in for its growth, with a chemical potential, counted from the element at 0 K, of −1.70 eV for Si. The heat would be −0.87 eV on Ir2 and −0.54 eV on Ir1. At saturation the heat on Si is 0.44 eV, with chemical potentials, counted from the elements at 0 K, of −2.22 eV for V and −1.70 eV for Si, in equilibrium with elemental Ir, solid Ir₃Si₂ (structure by analogy) and solid VIr₃ from the Materials Project. That heat depends on how stable solid Ir₃Si₂ really is, for which only a predicted structure was used. The higher the heat at saturation, the less dissolves. The host lies 29 meV per atom above its competing phases of other formulas, and is taken as level with them for the chemical potentials, which is a convention: setting them by the host and some of those phases could move a heat by many times that much.", "With the V on Si, relaxing moves the nearest atoms: 8 Ir by 0.02 Å outwards on average. The V stays on the site, and as nearest neighbours has 8 Ir at 2.47 to 2.60 Å. By the cell's stress and the host's bulk modulus, each atom of V would swell the crystal by 1.4 Å³, or 10% of a mean atom's volume. The V has next to no moment.", "On Ir2 the V would change the volume by −0.1 Å³, has a moment of 0.97 μB, and has 4 Si at 2.53 to 2.96 Å and 9 Ir at 2.62 to 2.78 Å. On Ir1 it would change the volume by +0.6 Å³, has a moment of 1.03 μB, and has 8 Ir at 2.70 Å and 4 Si at 2.74 Å.", "No site between the atoms was calculated. Each cell was relaxed again after the V had been pushed 0.3 Å off its place, so that no symmetry could hold it. That gained no more than 0.02 eV. A lower form may still have been missed. Zero-point motion and the entropy of vibrations are left out."]}, "run_times": {"this_property": ["Choice of a supercell: 4 s on 16 vCPUs (AMD EPYC).", "r²SCAN single point (8 atoms, 1,600 k-points): 16 s on 4 vCPUs (AMD EPYC).", "r²SCAN single point, 2 runs (8 atoms, 1,600 k-points): 17 to 18 s each on 4 vCPUs (AMD EPYC).", "r²SCAN single point, 6 runs (64 atoms): from 43 s (16 k-points, spin-polarised) to 6.7 min (200 k-points, spin-polarised) on 16 vCPUs (AMD EPYC), summing to 15 min.", "r²SCAN relaxation in a fixed cell, 14 runs (64 atoms, 16 k-points): from 27 s (4 steps) to 3.4 min (spin-polarised, 7 steps) on 16 vCPUs (AMD EPYC), summing to 18 min.", "Together these used 9.1 vCPU-hours.", "Its runs, timed or not, include those on the perfect crystal, but not any shared ones behind its elements' energies and its competing phases."]}}